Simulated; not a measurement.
{"formula": "CsGeBr3", "space_group": "R3m", "property": "relaxed structure and ground state", "method": {"name": "rev-vdW-DF2", "program": "VASP 6.6.1", "in_general": "The crystal is relaxed with density functional theory in VASP, a plane-wave PAW code, using rev-vdW-DF2, a nonlocal van der Waals functional, with spin. DFT starts from a learned potential's guess (PET-MAD or PET-OMat) where that lies near the starting structure, and from the starting structure too where the guess goes far. A few collinear magnetic orders are tried wherever a moment survives, and the relaxation keeps the starting symmetry unless such an order lowers it. All this is at 0 K, for perfectly ordered crystals, without zero-point energy, spin–orbit coupling or a Hubbard U. VASP gives the energies, forces and stresses, and our own optimiser moves the atoms and the cell, with the stress corrected for the finite cutoff."}, "values": {"volume_Å3_per_atom": 34.85, "density_g_per_cm3": 4.24, "formation_energy_eV_per_atom": -1.16, "band_gap_eV": 0.89, "least_direct_gap_eV": 0.89, "magnetic_order": "none"}, "structure": {"cell": {"a": 7.842, "c": 9.815}, "sites": [["Cs", "3a", 0, 0, 0], ["Ge", "3a", 0, 0, 0.479], ["Br", "9b", 0.1633, 0.8367, 0.3403]], "relaxed_in": "rev-vdW-DF2", "starting_structure": "a calculated one from the Materials Project", "before_relaxation": {"space_group": "R3m", "cell": {"a": 7.939, "c": 10.005}, "sites": [["Cs", "3a", 0, 0, 0], ["Ge", "3a", 0, 0, 0.4758], ["Br", "9b", 0.1589, 0.8411, 0.3452]]}}, "notes_on_the_results": {"notes": ["Relaxed CsGeBr₃: space group R3m, 5 atoms in the primitive cell, 34.85 Å³ per atom, 4.24 g/cm³", "Neighbours: Cs has 12 Br (6 at 3.92, 3 at 3.95 and 3 at 4.01 Å) [CsBr₁₂ cuboctahedron]. Ge has 6 Br (3 at 2.60 and 3 at 3.00 Å). Br has 2 Ge at 2.60 and 3.00 Å (172° apart) and 4 Cs (2 at 3.92, 1 at 3.95 and 1 at 4.01 Å).", "Formation energy: −1.160 eV per atom, from bcc Cs (space group Im-3m), Ge (space group Fd-3m) and solid Br₂ (space group Cmce).", "Magnetism: no moments survive from a start with parallel spins.", "Band gap (rev-vdW-DF2): 0.89 eV, direct, at the zone-boundary point k = (0, 0, 1.5). Here k is in the reciprocal axes of the conventional cell."]}, "run_times": {"this_calculation": ["VASP, rev-vdW-DF2 single point, 2 runs (5 atoms): 28 s (32 k-points, spin-polarised, light settings) and 30 s (108 k-points) on 16 vCPUs (AMD EPYC).", "The learned potential PET-OMat, finite-difference Hessian to precondition DFT's relaxation, 2 runs (5 atoms): 11 to 15 s each on 4 vCPUs (AMD EPYC).", "VASP, rev-vdW-DF2 relaxation, 2 runs (5 atoms, 4 steps): 73 s (32 k-points) and 77 s (54 k-points) on 16 vCPUs (Intel Xeon).", "VASP, rev-vdW-DF2 single point with band energies (5 atoms, 54 k-points, bands at 87 k-points): 47 s on 16 vCPUs (Intel Xeon).", "Together these used 70 vCPU-minutes."]}}